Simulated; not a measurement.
{"material": "amorphous Fe₅₀Ta₅₀", "nominal_atomic_percent": {"Fe": 50.0, "Ta": 50.0}, "how_its_cells_were_made": "The learned potential PET-OMat-S 1.0 cooled 4 melts of about 100 atoms (starting temperature 2200 to 2400 K) at 17 to 19 K/ps, with its pressure corrected to DFT's, to 45% of their starting temperature, and then to 300 K in a few ps. VASP, in r²SCAN at one k-point, with collinear spin from a ferromagnetic start, then relaxed each glass's atoms and volume at 0 K. So fast a quench leaves more disorder than a real glass has, and the composition may really crystallise or unmix.", "cell": "Number 4 of 4. One cell's values scatter about the glass's.", "atoms_in_the_cell": {"Fe": 50, "Ta": 50}, "structure": {"method": "A learned potential's quench, relaxed in r²SCAN by VASP.", "cubic_cell_side_angstrom": 11.417, "positions_angstrom": {"Fe": [[0.65, 3.54, 5.48], [6.21, 7.98, 1.97], [9.11, 6.68, 4.53], [5.99, 1.64, 8.44], [4.08, 7.31, 3.25], [2.11, 4.38, 9.18], [0.87, 1.27, 3.76], [8.45, 1.73, 2.61], [7.38, 10.9, 4.08], [5.68, 4.11, 4.75], [7.94, 6.08, 6.45], [2.13, 7.94, 1.83], [10.33, 8.52, 5.33], [4.26, 4.97, 10.53], [9.11, 10.52, 6.08], [0.31, 8.56, 0.38], [3.59, 5.23, 4.39], [5.78, 2.01, 5.81], [8.1, 8.33, 0.69], [8.18, 1.05, 7.48], [10.6, 5.0, 3.74], [5.02, 3.3, 0.62], [9.95, 9.86, 1.26], [2.95, 5.67, 1.85], [3.37, 7.57, 5.93], [2.86, 8.89, 8.57], [2.37, 8.92, 4.1], [0.37, 10.77, 10.82], [1.92, 0.9, 5.93], [2.69, 11.22, 4.0], [8.86, 4.47, 11.17], [10.33, 2.59, 4.14], [7.7, 7.76, 9.34], [0.7, 1.61, 1.1], [4.32, 7.27, 0.53], [2.0, 2.58, 7.52], [7.73, 9.84, 8.29], [7.44, 3.94, 1.43], [7.66, 8.42, 6.1], [3.9, 3.64, 2.67], [7.64, 2.0, 0.36], [9.17, 9.6, 10.43], [0.38, 6.33, 8.65], [2.48, 0.47, 11.22], [9.51, 3.64, 6.32], [6.74, 6.72, 4.15], [0.47, 8.73, 9.42], [6.21, 5.93, 8.64], [3.98, 1.14, 7.11], [11.35, 3.9, 7.89]], "Ta": [[9.24, 2.49, 9.2], [5.21, 0.66, 0.19], [5.36, 6.15, 6.19], [5.65, 5.38, 2.28], [11.19, 4.45, 10.43], [7.17, 3.68, 7.09], [10.1, 3.32, 1.67], [8.13, 1.55, 5.1], [1.44, 6.54, 4.16], [1.86, 6.57, 10.84], [1.72, 11.19, 8.39], [6.01, 9.2, 10.89], [8.67, 6.19, 1.95], [1.22, 10.54, 2.0], [6.54, 3.5, 9.98], [8.1, 4.29, 4.05], [8.27, 8.82, 3.43], [1.38, 3.71, 3.08], [11.0, 8.29, 2.91], [10.94, 1.46, 6.71], [4.97, 0.19, 4.13], [3.37, 2.66, 5.02], [10.72, 5.89, 6.28], [4.58, 10.87, 9.04], [4.21, 9.77, 1.97], [3.12, 1.38, 2.12], [3.66, 6.6, 8.66], [8.9, 5.37, 8.72], [9.79, 8.18, 7.86], [2.17, 3.62, 0.36], [3.61, 2.16, 9.68], [0.6, 1.9, 9.7], [1.13, 8.08, 6.85], [5.57, 8.5, 7.76], [0.23, 5.83, 1.49], [6.27, 11.0, 6.61], [3.45, 10.1, 6.36], [2.13, 5.2, 6.69], [7.48, 0.21, 9.95], [6.07, 2.33, 2.81], [4.45, 3.89, 7.69], [0.46, 10.4, 5.33], [2.77, 9.42, 10.96], [6.77, 6.21, 11.12], [5.45, 8.91, 4.65], [10.2, 11.03, 8.65], [7.39, 10.91, 1.55], [10.02, 7.08, 10.75], [9.85, 0.73, 0.14], [10.03, 11.32, 3.4]]}}, "density": {"method": "The volume that VASP's r²SCAN gave after the learned potential's quench.", "known_error": "Against 31 measured amorphous metals it was 3% high on average, and its root-mean-square error in a change was 9%.", "g_per_cm3": 13.2}}